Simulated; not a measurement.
{"formula": "Co2RhGa4", "space_group": "I4/mmm", "property": "optical response and colour of a metal", "method": {"name": "r²SCAN", "program": "dft", "known_error": "In our tests on 21 metals, its reflectance near 633 nm missed the measured one by 4 percentage points in the median, but by 19 to 28 in copper, TiN and AuAl₂, and in an earlier test by 38 in VN."}, "notes": ["The spectrum is that of independent particles, without local fields or spin–orbit coupling. The free electrons' damping isn't calculated, but taken as 0.1 eV. The transitions between bands are smeared by 0.1 eV, and their lifetimes, which would smooth peaks and dips, are left out.", "A reflectance is a flat surface's at normal incidence, and the colour is that of its mirror reflection in daylight. They and ε are means over polarisations. The film is free-standing and has that mean ε, and the sunlight is AM1.5G. The sphere is far smaller than the wavelength, and a value for a range is a mean over photon energy.", "These are the figures of the magnetic order that is given, and can change much with that order. The plasma energy and colour can be far off if the moments are false.", "The lowest plasmon is taken as the first energy at which ε₁ rises through zero with an ε₂ under 2, or under 5 if that zero is sharp. The strongest peak of energy loss can lie far higher. Over 8 eV ε₁ often grazes zero, so the plasmon can be many eV wide, and another zero could have counted. Its energy hasn't been tested against measurement.", "The remaining notes are on the crystal's structure and ground state.", "r²SCAN puts the magnetic metals Cr, Fe and Co too low in energy beside many of their compounds, so one that has been made can seem unstable, most of all where that element is among its competing phases.", "r²SCAN can give a metal moments that are too large, or that the real one lacks, and can choose the wrong order."], "structure": {"cell": {"a": 5.849, "c": 5.654}, "sites": [["Co", "4c", 0, 0.5, 0], ["Rh", "2a", 0, 0, 0], ["Ga", "8f", 0.25, 0.25, 0.25]], "relaxed_in": "r²SCAN", "starting_structure": "a calculated one from the Alexandria database"}, "values": {"unscreened_plasma_energy_of_free_electrons_eV": 4.7, "least_unscreened_plasma_energy_over_polarisations_eV": 4.09, "polarisation_of_plasmon_and_onset": "across c", "lowest_plasmon_eV": 17.66, "interband_onset_eV": null, "reflectance_percent": {"450 nm": 49, "550 nm": 52, "633 nm": 54, "650 nm": 54}, "permittivity_at_633_nm": {"ε1": -1.5, "ε2": 18}, "interband_ε2": {"0.5 eV": 41, "0.75 eV": 53, "1 eV": 22, "1.25 eV": 17, "1.5 eV": 19, "2 eV": 17, "3 eV": 9.5, "5 eV": 11}, "plasmonic_quality_−ε1/ε2_at_633_nm": 0.08, "colour_CIELAB": {"L*": 77, "a*": 1, "b*": 3, "C*": 3}, "sunlight_absorbed_by_an_opaque_piece_percent": 43, "daylight_through_a_10_nm_film_percent": 28, "width_of_hyperbolic_range_eV": 0.0, "absorption_of_a_small_sphere_in_water_um2_per_um3": {"400 to 700 nm": 20, "700 to 1350 nm": 6.6}, "mean_interband_ε2_from_800_to_2500_nm": 30}, "ground_state": {"method": "r²SCAN", "program": "dft", "energy_above_hull_meV_per_atom": 64, "magnetic_order": "antiferromagnetic"}, "notes_on_the_results": {"notes": ["The free electrons' plasma energy is 4.70 eV (5.0 across c and 4.1 along c). The plasmon is given for light polarised across c, where the crystal conducts best. That polarisation's ε₁ first rises through zero at 3.28 eV, but with an ε₂ of 7.6 that is too damped to count as a plasmon. The lowest zero that is sharp, or has little loss, is the plasmon at 17.66 eV.", "Up to 8 eV, the mean ε₂ of the transitions between bands has local peaks of 54 at 0.7 eV and 12 at 5.9 eV. For light polarised across c, the ε₂ of the transitions between bands is already over 1 at 0.3 eV, the lowest energy that is looked at, so no onset is given. A clear window, in which it stays under 1 just above the plasmon, is looked for only where the plasmon lies under 5 eV.", "Between 0.5 and 5 eV, a small sphere of it in water absorbs with its most prominent peak at 3.36 eV, where its cross-section for each volume is 39 μm² per μm³ and ε is −0.20 + 7.7i for the polarisation that absorbs most. The sphere's plasmon needs ε₁ near −3.5 and a small ε₂.", "From 1.30 eV to 1.85 eV, ε₁ is negative for one polarisation and positive for another, and that is the widest of several such stretches. But to count as hyperbolic it has to be larger in size than ε₂ in both, and no such range is 0.05 eV wide. Within that stretch it comes nearest at 1.36 eV, where ε is −2.6 + 19i across c and 1.6 + 21i along c."]}, "run_times": {"this_property": ["r²SCAN single point with independent-particle optics (7 atoms, 864 k-points, 100 bands, k·p interpolation between the k-points, spin-polarised): 95 s on 16 vCPUs (Intel Xeon)."]}}